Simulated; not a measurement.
{"formula": "MgAg6Sb", "space_group": "P4/mmm", "property": "electric field gradients and quadrupole couplings", "method": {"name": "r²SCAN", "program": "dft", "known_error": "In our tests on 74 crystals, 83 quadrupole couplings of various elements lay typically 10% from the measured ones, and within 25% four times in five, though small ones can be far off."}, "notes": ["The gradients are for atoms at rest. Vzz is the tensor's principal value of largest size. A coupling is the size of eQVzz/h, for the isotope's tabulated quadrupole moment Q (Stone, IAEA, INDC(NDS)-0833, 2021). A site's number counts its element's sites in the structure's order.", "Spin–orbit coupling is left out, which can move the gradients at and beside Sb. In our tests it moved some heavy elements' by next to nothing, and Bi's in Bi₂Se₃ by over half."], "caution": "Some of these results are doubtful; see the notes after them.", "values": {"sites": {"Mg": {"Vzz_1e21_V_per_m2": -0.48, "asymmetry": 0.0, "isotope": "25Mg", "quadrupole_coupling_size_MHz": 2.29, "highest_NQR_line_MHz": 0.688}, "Ag1": {"Vzz_1e21_V_per_m2": -4.02, "asymmetry": 0.84}, "Ag2": {"Vzz_1e21_V_per_m2": -2.65, "asymmetry": 0.4}, "Sb": {"Vzz_1e21_V_per_m2": -13.5, "asymmetry": 0.0, "Vzz_axis": "along c", "isotope": "121Sb", "quadrupole_coupling_size_MHz": 177, "highest_NQR_line_MHz": 53.0}}}, "structure": {"cell": {"a": 5.898, "c": 4.239}, "sites": [["Mg", "1a", 0, 0, 0], ["Ag", "2f", 0, 0.5, 0], ["Ag", "4k", 0.2426, 0.2426, 0.5], ["Sb", "1c", 0.5, 0.5, 0]], "relaxed_in": "r²SCAN", "starting_structure": "a calculated one from the Alexandria database"}, "ground_state": {"method": "r²SCAN", "program": "dft", "energy_above_hull_meV_per_atom": 85, "magnetic_order": "none"}, "notes_on_the_results": {"notes": ["By Löwdin's projections, Sb's p orbital along the axis of Vzz holds 1.42 electrons, and the two across it 1.29 each on average. These counts move charge from anions to cations, so they compare only between sites with like neighbours, and to about 0.03 electron. In our tests an imbalance of under 0.2 electron followed the gradient poorly.", "At Mg, Ag1 and Ag2, a coarser mesh of k-points may change the gradient by up to a quarter, or by 0.04 × 10²¹ V/m² where it is small.", "Where the asymmetry is near 1, Vzz's sign and axis say little."]}, "run_times": {"this_property": ["r²SCAN single point with electric field gradients (8 atoms, 2,548 k-points): 19 s on 16 vCPUs (AMD EPYC).", "r²SCAN single point with electric field gradients (8 atoms, 1,296 k-points): 30 s on 4 vCPUs (AMD EPYC).", "r²SCAN single point (8 atoms, 588 k-points): 23 s on 4 vCPUs (AMD EPYC).", "Together these used 8.6 vCPU-minutes."]}}